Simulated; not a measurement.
{"formula": "RbAg2IrBr8", "space_group": "P-1", "property": "a calculation that gave no result", "of": {"calculation": "the spins' linear response", "settings": {"transition": "Curie", "functional": "r2SCAN"}}, "method": {"name": "the spins' linear response, for the crystal as relaxed in r²SCAN+rVV10", "program": "dft"}, "notes": ["The remaining notes are on the crystal's structure and ground state.", "Without a U, r²SCAN+rVV10 can turn an insulating oxide or halide with moments into a metal.", "r²SCAN+rVV10 can give a metal moments that are too large, or that the real one lacks, and can choose the wrong order."], "caution": "The crystal's structure or ground state is in some doubt; see the notes after the results.", "structure": {"cell": {"a": 6.518, "b": 6.484, "c": 8.516, "alpha": 76.29, "beta": 82.59, "gamma": 83.27}, "sites": [["Rb", "1a", 0, 0, 0], ["Ag", "2i", 0.4635, 0.5337, 0.2197], ["Ir", "1g", 0, 0.5, 0.5], ["Br", "2i", 0.0731, 0.5422, 0.772], ["Br", "2i", 0.1879, 0.8159, 0.3648], ["Br", "2i", 0.3279, 0.2729, 0.4883], ["Br", "2i", 0.4871, 0.2117, 0.0663]], "relaxed_in": "r²SCAN+rVV10", "starting_structure": "a calculated one from the Alexandria database"}, "ground_state": {"method": "r²SCAN+rVV10", "program": "dft", "energy_above_hull_meV_per_atom": 47, "magnetic_order": "ferromagnetic", "kind_of_order_is_decided_in_this_method": false}, "notes_on_the_results": {"notes": ["The calculation in r²SCAN gave no ordering temperature. On the response's finer mesh some of its spins lose over half of their moment, which makes it another magnetic state, so there are no values.", "The remaining notes are on the crystal's structure and ground state.", "The crystal's relaxation moved far from the starting structure.", "The magnetic order is undecided, since the lowest states are too close to rank with confidence.", "Spin–orbit coupling takes the ground state's largest spin moment from 0.18 to 0.10 μB."]}, "run_times": {"this_calculation": ["r²SCAN single point (12 atoms, 48 k-points, spin-polarised, light settings): 6 s on 16 vCPUs (AMD EPYC).", "r²SCAN single point with exchange couplings (12 atoms, 288 k-points, spin-polarised): 87 min on 16 vCPUs (Intel Xeon).", "Together these used 23 vCPU-hours."]}}